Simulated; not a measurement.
{"formula": "C11H16Cl2CuN4", "space_group": "P-1", "property": "relaxed structure and formation energy", "method": {"name": "r²SCAN+rVV10", "program": "dft", "known_error": "On molecular and organic crystals with hydrogen in our tests, none with a Hubbard U, it put 14 formation energies 0.1 eV per atom below their measured enthalpies, and made volumes 5% too small, on average. Its competing phases and elements may have used one too. Put on one zero, their energies agreed within 0.13 meV per atom in nine of ten, but about one magnetic run in fifty ended in another state."}, "notes": ["The hull is built from a list of measured and predicted phases of these elements, in the same method. Most of those were relaxed by a learned potential and then loosely by DFT, which in a few left the potential's cell as it was.", "In our tests the cohesive energies of 22 transition metals missed by 0.4 eV per atom on average, and a compound carries its elements' errors in proportion.", "The formation energy leaves out zero-point energy, which matters with so much hydrogen, and in our tests those of compounds rich in N–H bonds lay 0.06 to 0.19 eV per atom below their measured enthalpies.", "An organic compound can lie far above the hull and still keep, since its bonds change only over high barriers.", "The groups are judged by their atoms' distances, and leave out bonds to metals.", "A label such as N1 counts that element's sites, in the structure's order.", "The formation energy is relative to N₂ molecules, H₂ molecules, fcc Cu, graphite and Cl₂ molecules.", "Our list of phases has no other structure of this formula, so none was compared.", "r²SCAN binds monovalent Cu in halides too weakly against divalent Cu and the metal, by 0.3 to 0.5 eV for each Cu atom in our tests against measurement. So it makes the real CuCl, CuBr and CuI unstable, and halides with less Cu too stable.", "Without a U, the gap in r²SCAN+rVV10 of a compound with moments on an open d shell can be several times too narrow.", "r²SCAN+rVV10 can choose the wrong magnetic order, or give one to a crystal that really has none."], "caution": "Some of these results are doubtful; see the notes after them.", "structure": {"cell": {"a": 8.645, "b": 8.741, "c": 9.554, "alpha": 80.71, "beta": 63.15, "gamma": 86.55}, "sites": [["N", "2i", 0.0609, 0.1352, 0.1824], ["N", "2i", 0.2248, 0.1422, 0.1615], ["N", "2i", 0.2397, 0.7163, 0.6392], ["N", "2i", 0.4008, 0.7137, 0.628], ["H", "2i", -0.004, 0.4108, 0.7017], ["H", "2i", 0.0381, 0.3924, 0.3576], ["H", "2i", 0.0681, 0.823, 0.0979], ["H", "2i", 0.0946, 0.4615, 0.156], ["H", "2i", 0.1605, 0.6908, 0.9606], ["H", "2i", 0.1895, 0.8925, 0.8934], ["H", "2i", 0.2159, 0.2528, 0.7139], ["H", "2i", 0.2559, 0.0971, 0.2512], ["H", "2i", 0.2861, 0.3742, 0.4212], ["H", "2i", 0.3385, 0.5745, 0.3571], ["H", "2i", 0.3856, 0.4474, 0.2173], ["H", "2i", 0.4271, 0.2562, 0.6925], ["H", "2i", 0.4017, 0.8095, 0.1614], ["H", "2i", 0.4388, 0.6723, 0.033], ["H", "2i", 0.4392, 0.8716, 0.9628], ["H", "2i", 0.4725, 0.8138, 0.5924], ["Cu", "2i", 0.1313, 0.9169, 0.6031], ["C", "2i", 0.0006, 0.5294, 0.7218], ["C", "2i", 0.0634, 0.1919, 0.0425], ["C", "2i", 0.0971, 0.8031, 0.9786], ["C", "2i", 0.1773, 0.5706, 0.6943], ["C", "2i", 0.2342, 0.236, 0.9302], ["C", "2i", 0.2971, 0.3004, 0.758], ["C", "2i", 0.3035, 0.4738, 0.716], ["C", "2i", 0.3343, 0.2006, 0.0114], ["C", "2i", 0.3823, 0.4581, 0.3312], ["C", "2i", 0.4448, 0.5711, 0.6731], ["C", "2i", 0.4764, 0.7874, 0.0394], ["Cl", "2i", 0.01, 0.1571, 0.5775], ["Cl", "2i", 0.3873, 0.9965, 0.3867]], "relaxed_in": "r²SCAN+rVV10", "before_relaxation": {"source": "a measured one from the Crystallography Open Database", "space_group": "P-1", "cell": {"a": 8.759, "b": 8.879, "c": 9.735, "alpha": 79.27, "beta": 63.58, "gamma": 86.92}, "sites": [["N", "2i", 0.0561, 0.1394, 0.1871], ["N", "2i", 0.2207, 0.1464, 0.1647], ["N", "2i", 0.2388, 0.715, 0.6354], ["N", "2i", 0.3962, 0.7124, 0.626], ["H", "2i", 0.0027, 0.4234, 0.6972], ["H", "2i", 0.0301, 0.4041, 0.3518], ["H", "2i", 0.0754, 0.8327, 0.0692], ["H", "2i", 0.0777, 0.4717, 0.1766], ["H", "2i", 0.1426, 0.7011, 0.9716], ["H", "2i", 0.1832, 0.8729, 0.8877], ["H", "2i", 0.2166, 0.2605, 0.7311], ["H", "2i", 0.2525, 0.1184, 0.2371], ["H", "2i", 0.3094, 0.379, 0.4096], ["H", "2i", 0.3547, 0.5549, 0.3492], ["H", "2i", 0.3972, 0.444, 0.2299], ["H", "2i", 0.4039, 0.2644, 0.7102], ["H", "2i", 0.4236, 0.8079, 0.1382], ["H", "2i", 0.4537, 0.6834, 0.0345], ["H", "2i", 0.4545, 0.8575, 0.9644], ["H", "2i", 0.4629, 0.7922, 0.5931], ["Cu", "2i", 0.1331, 0.9155, 0.5985], ["C", "2i", 0.0023, 0.5253, 0.7174], ["C", "2i", 0.0597, 0.1946, 0.0478], ["C", "2i", 0.0995, 0.8028, 0.972], ["C", "2i", 0.1772, 0.5694, 0.6915], ["C", "2i", 0.2295, 0.24, 0.9356], ["C", "2i", 0.2909, 0.3024, 0.7656], ["C", "2i", 0.3, 0.4739, 0.7171], ["C", "2i", 0.3263, 0.2018, 0.0166], ["C", "2i", 0.3904, 0.4539, 0.329], ["C", "2i", 0.4385, 0.5715, 0.6735], ["C", "2i", 0.4841, 0.7856, 0.0348], ["Cl", "2i", 0.0186, 0.1536, 0.5726], ["Cl", "2i", 0.3868, 0.9966, 0.3864]]}}, "values": {"formation_energy_eV_per_atom": -0.17, "energy_above_hull_meV_per_atom": 184, "cohesive_energy_eV_per_atom": 4.53, "band_gap_eV": 1.57, "gap_is_direct": false, "least_direct_gap_eV": 1.59, "density_g_per_cm3": 1.77, "volume_Å3_per_atom": 9.35, "magnetic_order": "antiferromagnetic", "kind_of_order_is_decided_in_this_method": false, "net_moment_μB_per_formula_unit": 0.0, "covalent_groups_of_non_metals_per_formula_unit": {"C11H16N4": 1}, "dimensions_of_bonding": 1, "is_polar": false, "nearest_neighbours_Å": {"N–H": 1.02, "H–C": 1.09, "N–C": 1.34, "C–C": 1.39, "N–Cu": 1.97, "H–Cl": 2.14, "Cu–Cl": 2.29}, "neighbours": {"N1 and N3": "1 C at 1.34 Å, 1 N at 1.34 to 1.35 Å (C–N–N 106 to 107°) and 1 Cu at 1.97 to 1.99 Å", "N2 and N4": "1 H at 1.02 Å, 1 N at 1.34 to 1.35 Å and 1 C at 1.34 Å (N–N–C 112°)", "H1, H2, H3, H4, H5, H6, H7, H9, H10, H11, H12, H13, H14 and H15": "1 C at 1.09 to 1.10 Å", "H8 and H16": "1 N at 1.02 Å, facing 1 Cl at 2.14 to 2.20 Å (N–H···Cl 157 to 165°)", "Cu": "2 N at 1.97 and 1.99 Å (89° apart) and 3 Cl (1 at 2.29, 1 at 2.32 and 1 at 2.69 Å) [CuN₂Cl₃ square pyramid]", "C1, C3, C9 and C11": "3 H at 1.09 to 1.10 Å and 1 C at 1.48 to 1.49 Å", "C2, C4, C8 and C10": "1 N at 1.34 Å and 2 C at 1.39 to 1.49 Å", "C5 and C7": "3 C at 1.39 to 1.50 Å", "C6": "2 H at 1.09 and 1.10 Å (106° apart) and 2 C at 1.50 Å (C–C–C 117°)", "Cl1": "2 Cu at 2.32 and 2.69 Å (96° apart)", "Cl2": "2 H at 2.14 and 2.20 Å (bonded to other atoms) and 1 Cu at 2.29 Å"}, "shortest_distances_of_other_pairs_Å": {"Cu–Cu": 3.72}, "lowest_mixture_of_other_formulas": [{"formula": "NH4Cl", "space_group": "P-43m", "share_of_atoms": 0.353, "formation_energy_eV_per_atom": -0.706, "structure_is_from": "the Materials Project"}, {"formula": "C", "share_of_atoms": 0.309}, {"formula": "NH3", "space_group": "P2_13", "share_of_atoms": 0.235, "formation_energy_eV_per_atom": -0.365, "structure_is_from": "the Materials Project"}, {"formula": "CH4", "space_group": "I-43m", "share_of_atoms": 0.073, "formation_energy_eV_per_atom": -0.258, "structure_is_from": "the Materials Project"}, {"formula": "Cu", "share_of_atoms": 0.029}], "energy_above_that_mixture_meV_per_atom": 184}, "measured": ["Measured at 298 K: a = 8.759 Å, b = 8.879 Å, c = 9.735 Å, α = 79.27°, β = 63.58° and γ = 86.92° (Wang, Acta Crystallographica E, 2008; COD 2217902). The relaxed volume is 4.5% smaller. In the measured cell, the relaxed fractional coordinates put every atom but H within 0.08 Å of its measured place, and every H within 0.26 Å. A measured place of H is often rough, above all where it was found with X-rays, which hardly see H and put it too near the atom that it is bonded to."], "notes_on_the_results": {"notes": ["DFT reaches this structure both by itself and after a learned potential has taken the relaxation's first steps. No distortion of lower symmetry was looked for, except any that an order of spins or orbitals brings, so the crystal may be unstable against one.", "The lowest orders that were compared lie within 1 meV per magnetic atom of each other, so in this method the crystal would order only below about 10 K, if at all, unless other pairs of spins couple more strongly.", "Through its 2 N and 3 Cl, Cu shares an edge with 1 Cu. That count leaves out C.", "The strongest bonds, judged by their lengths, form chains, and the shortest contact between those is H–Cl at 2.20 Å. Between atoms other than H it is N–Cl at 3.16 Å.", "The magnetic order is undecided, since the lowest states are too close to rank with confidence.", "The gap depends on the order: in r²SCAN+rVV10 and on the same k-points, another state, with a net moment of 1.0 μB per formula unit, has a gap that is 0.10 eV narrower.", "The band gap is indirect, from the zone-boundary point k = (0, 0.5, 0) to the zone-boundary point k = (0, 0.5, 0.5). The least direct gap lies at the zone-boundary point k = (0.5, −0.5, 0). Here k is in the reciprocal axes of the conventional cell."]}, "run_times": {"relaxation_and_ground_state": ["The learned potential PET-MAD, first guess at the structure, which DFT may not use (68 atoms): 27 s on 4 vCPUs (Intel Xeon).", "r²SCAN+rVV10 single point, 26 runs: from 11 s (68 atoms, 12 k-points, light settings) to 26 s (68 atoms, 18 k-points, spin-polarised) on 16 vCPUs (AMD EPYC), summing to 7.4 min.", "r²SCAN+rVV10 relaxation, 4 runs (68 atoms, spin-polarised): from 39 s (12 k-points, 10 steps) to 1.7 min (72 k-points, 2 steps) on 16 vCPUs (AMD EPYC), summing to 4.8 min.", "r²SCAN+rVV10 single point with band energies, 2 runs (68 atoms, 72 k-points, spin-polarised): 3.2 min (bands at 96 k-points) and 3.6 min (bands at 68 k-points) on 16 vCPUs (AMD EPYC).", "Together these used 5.1 vCPU-hours."]}}